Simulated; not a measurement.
{"formula": "Ba2Pd4InGe", "space_group": "P-3m1", "property": "optical response and colour of a metal", "method": {"name": "r²SCAN", "program": "dft", "known_error": "In our tests on 21 metals, its reflectance near 633 nm missed the measured one by 4 percentage points in the median, but by 19 to 28 in copper, TiN and AuAl₂, and in an earlier test by 38 in VN."}, "notes": ["The spectrum is that of independent particles, without local fields or spin–orbit coupling. The free electrons' damping isn't calculated, but taken as 0.1 eV. The transitions between bands are smeared by 0.1 eV, and their lifetimes, which would smooth peaks and dips, are left out.", "A reflectance is a flat surface's at normal incidence, and the colour is that of its mirror reflection in daylight. They and ε are means over polarisations. The film is free-standing and has that mean ε, and the sunlight is AM1.5G. The sphere is far smaller than the wavelength, and a value for a range is a mean over photon energy.", "The lowest plasmon is taken as the first energy at which ε₁ rises through zero with an ε₂ under 2, or under 5 if that zero is sharp. The strongest peak of energy loss can lie far higher. Over 8 eV ε₁ often grazes zero, so the plasmon can be many eV wide, and another zero could have counted. Its energy hasn't been tested against measurement."], "structure": {"cell": {"a": 4.528, "c": 11.186}, "sites": [["Ba", "2d", "1/3", "2/3", 0.255], ["Pd", "2d", "1/3", "2/3", 0.5396], ["Pd", "2d", "1/3", "2/3", 0.9515], ["In", "1a", 0, 0, 0], ["Ge", "1b", 0, 0, 0.5]], "relaxed_in": "r²SCAN", "starting_structure": "a calculated one from the Open Quantum Materials Database"}, "values": {"unscreened_plasma_energy_of_free_electrons_eV": 4.77, "least_unscreened_plasma_energy_over_polarisations_eV": 1.02, "polarisation_of_plasmon_and_onset": "across c", "lowest_plasmon_eV": 9.29, "interband_onset_eV": null, "reflectance_percent": {"450 nm": 45, "550 nm": 44, "633 nm": 47, "650 nm": 49}, "permittivity_at_633_nm": {"ε1": -1.9, "ε2": 8.0}, "interband_ε2": {"0.5 eV": 34, "0.75 eV": 13, "1 eV": 12, "1.25 eV": 12, "1.5 eV": 9.2, "2 eV": 7.8, "3 eV": 5.6, "5 eV": 4.4}, "plasmonic_quality_−ε1/ε2_at_633_nm": 0.24, "colour_CIELAB": {"L*": 73, "a*": 1, "b*": 1, "C*": 1}, "sunlight_absorbed_by_an_opaque_piece_percent": 41, "daylight_through_a_10_nm_film_percent": 45, "width_of_hyperbolic_range_eV": 0.47, "absorption_of_a_small_sphere_in_water_um2_per_um3": {"400 to 700 nm": 30, "700 to 1350 nm": 6.0}, "mean_interband_ε2_from_800_to_2500_nm": 14}, "ground_state": {"method": "r²SCAN", "program": "dft", "energy_above_hull_meV_per_atom": 63, "magnetic_order": "none"}, "notes_on_the_results": {"notes": ["The free electrons' plasma energy is 4.77 eV (5.8 across c and 1.0 along c). The plasmon is given for light polarised across c, where the crystal conducts best. That polarisation's ε₁ first rises through zero at 6.21 eV, but with an ε₂ of 2.6 that is too damped to count as a plasmon. With such a loss a zero counts only if its width is under a fifth of its energy, and this one's width is 2.39 eV. The lowest zero that is sharp, or has little loss, is the plasmon at 9.29 eV.", "Up to 8 eV, the mean ε₂ of the transitions between bands has a local peak of 3.7 at 7.0 eV. For light polarised across c, the ε₂ of the transitions between bands is already over 1 at 0.3 eV, the lowest energy that is looked at, so no onset is given. A clear window, in which it stays under 1 just above the plasmon, is looked for only where the plasmon lies under 5 eV.", "At 633 nm, by axis, ε is −4.1 + 7.6i across c and 2.5 + 8.7i along c. Depending on the polarisation, it reflects 52% across c and 35% along c, a contrast of 17 points.", "The absorption of a small sphere of it in water has no strong, clear peak between 0.5 and 5 eV, but rises to 88 μm² per μm³ by 5 eV. The sphere's plasmon needs ε₁ near −3.5 and a small ε₂.", "From 0.56 eV to 1.03 eV the crystal is hyperbolic: ε₁ is negative for one polarisation and positive for another, and in both larger in size than ε₂. The loss matters least at 0.80 eV, where ε is −69 + 20i across c and 19 + 9.0i along c. Its lower end is set by the positive ε₁, and just beyond it ε is 12 + 12i along c. Its upper end is set by the positive ε₁, and just beyond it ε is 18 + 19i along c."]}, "run_times": {"this_property": ["r²SCAN single point with independent-particle optics (8 atoms, 400 k-points, 148 bands, k·p interpolation between the k-points): 1.7 min on 4 vCPUs (AMD EPYC)."]}}